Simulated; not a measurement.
{"material": "SnO2: its faces' surface energies, its particles' shapes, and the sizes at which its phases cross", "method": "Worked out from our plane-wave PAW calculations of free films in VASP 6.6.1, whose r²SCAN+rVV10 structures were searched with the learned potential PET-MAD. The other functionals are single points on those. One-shot HSE06 is HSE06's energy and levels on r²SCAN+rVV10's orbitals, without self-consistency. A face's surface energy is the mean of its film's two sides, from the thickest film over 1.15 nm that kept its phase, and the lowest of its endings and cells, of which a larger bare one has to gain 0.025 J/m². A polar face counts only with ions that cancel most of its bound charge. A film's energy is its crystal's plus twice its lowest face's, and a particle's is its crystal's plus that of its Wulff shape over the listed faces alone. Phases are compared at equal numbers of cations, and a size is the thickness, or the diameter of a sphere, at the rutile (P4₂/mnm) phase's density. This leaves out edges, surface stress, vibrations, strain, substrates and grain boundaries, and is only rough under about 2 nm. Water's chemical potential is counted from a free molecule's energy at 0 K, and is more negative when it's hotter or drier. 26 of the 26 planned films had ended, and a face isn't listed if all its films left their phase or lost their gap, or if it's polar and none has such ions. A film that is held by symmetry leaves its phase when let go. A method that lacks any face gives no crossing.", "known_errors": ["r²SCAN+rVV10's bare surface energies, as means over Wulff shapes, against 17 measured on oxides, nearly all by calorimetry on powders: 28% off on average (our mark is 25%), and 7 are too large in size; the changes between them are 79% off (mark 50%), and 37 of 49 go the right way. This missed our marks. The measurements disagree too: monoclinic ZrO2 has 3.45 J/m² by its heat of solution (Radha et al., 2009), and 1.93 by that of adsorbing water (Drazin and Castro, 2015).", "r²SCAN+rVV10's shifts of the outer atoms, against 18 from diffraction on TiO2, Al2O3, MgO and ZnO: 64% off on average (our mark is 40%), and 12 are too large in size; 16 of 18 have the right sign. This missed our marks.", "r²SCAN+rVV10's adsorption energies of water, with no vibrations, against 10 heats measured on oxides' powders: 39% off on average (our mark is 25%), and 10 are too large in size; the changes between them are 59% off (mark 50%), and 26 of 33 go the right way. This missed our marks.", "r²SCAN+rVV10's adsorption energies of water and ammonia, with no vibrations, against 6 from thermal desorption off single faces of TiO2 and MgO: 24% off on average (our mark is 25%), and 5 are too large in size; the changes between them are 40% off (mark 50%), and 6 of 6 go the right way. This met our marks.", "r²SCAN+rVV10's surface energies with water, against 7 measured on powders: 62% off on average (our mark is 25%), and 0 are too large in size; the changes between them are 92% off (mark 50%), and 13 of 17 go the right way. This missed our marks.", "r²SCAN+rVV10's crossing sizes for bare spheres, from each phase's mean surface energy and with no allowance for its own shape or density, against the 3 under which HfO2 and ZrO2 are found tetragonal and TiO2 as anatase: HfO2 0.5 nm against 3.7 nm; ZrO2 has the same phase lower at every size, against 24 nm; TiO2 has the same phase lower at every size, against 13 nm (our mark is twofold). This missed our marks.", "A search with twice the effort, from another seed, found a lower form, by over 0.02 J/m², in 0 of 40 bare films that keep their phase. The largest gain was 0.00 J/m², or 0% of their mean surface energy.", "The records give the forms so found, but a film with no such start may have missed as much.", "In PBEsol, Quantum ESPRESSO's energies for each area differ from VASP's by 1.1% on average, in 82 of our bare films.", "On average over the 16 of our bare SnO2 films that had both, one-shot HSE06 differs from self-consistent HSE06 by 1.1% in the energy for each area, +0.05 eV (+0.6%) in the ionisation energy and +0.01 eV (+0.5%) in the gap.", "A search with twice the effort, from another seed, found a lower form, by over 0.02 J/m², in 3 of 34 films with an ending or moved ions that keep their phase. The largest gain was 0.09 J/m², or 8% of their mean surface energy.", "The records give the forms so found, but a film with no such start may have missed as much."], "crystals": {"rutile (P4₂/mnm)": {"energy_over_rutile (P4₂/mnm)_meV_per_cation": {"r²SCAN+rVV10": 0.0, "r²SCAN": 0.0, "PBEsol": 0.0, "LDA": 0.0, "one-shot HSE06": 0.0}, "r²SCAN+rVV10_volume_per_cation_A3": 36.07}, "α-PbO₂-type (Pbcn)": {"energy_over_rutile (P4₂/mnm)_meV_per_cation": {"r²SCAN+rVV10": 41.3, "r²SCAN": 50.4, "PBEsol": 42.4, "LDA": 36.8, "one-shot HSE06": 59.5}, "r²SCAN+rVV10_volume_per_cation_A3": 35.39}}, "bare": {"r²SCAN+rVV10_faces": {"rutile (P4₂/mnm)": {"(110)": {"J_per_m2": 1.54, "layers": 8, "percent_of_the_particle's_area": 38}, "(100)": {"J_per_m2": 1.68, "layers": 10, "percent_of_the_particle's_area": 20}, "(101)": {"J_per_m2": 1.93, "layers": 10, "percent_of_the_particle's_area": 42}, "(001)": {"J_per_m2": 2.35, "layers": 16, "percent_of_the_particle's_area": 0}}, "α-PbO₂-type (Pbcn)": {"(110)": {"J_per_m2": 1.72, "layers": 6, "percent_of_the_particle's_area": 67}, "(001)": {"J_per_m2": 1.9, "layers": 10, "percent_of_the_particle's_area": 31}, "(100)": {"J_per_m2": 2.15, "layers": 10, "percent_of_the_particle's_area": 2}}}, "against_the_rutile (P4₂/mnm)_phase": {"α-PbO₂-type (Pbcn)": {"films": {"r²SCAN+rVV10": "lower at no size", "r²SCAN": "lower at no size", "PBEsol": "lower at no size", "LDA": "lower at no size", "one-shot HSE06": "lower at no size"}, "particles": {"r²SCAN+rVV10": "lower at no size", "r²SCAN": "lower at no size", "PBEsol": "lower at no size", "LDA": "lower at no size", "one-shot HSE06": "lower at no size"}}}}}